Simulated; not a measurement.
{"material": "amorphous Ga₀.₆Si₀.₄O₁.₂₄N₀.₃₁ on 4H-SiC", "family": "amorphous insulators on GaN and silicon carbide", "design": {"channel": "4H-SiC", "host": "Ga", "guest": "Si", "share": 0.4, "nitrogen": 0.2}, "what": "band alignment of amorphous Ga₀.₆Si₀.₄O₁.₂₄N₀.₃₁ on 4H-SiC(0001)", "method": "The line-up is the mean of 10 stacks in r²SCAN, and the insulator's edges are the median of 6 vibrating cells in dielectric-dependent PBE0. All were quenched with the learned potential PET-MAD. The channel's edges are HSE06's, with spin–orbit coupling. The code is our DFT code, but for the channel's lattice and spin–orbit shift and the permittivity, which are VASP's. The interfaces are abrupt, with no interlayer. A stack has a gap if r²SCAN gives it over 0.3 eV at its one k-point. The others are averaged in, and the barriers are unsound if they are the majority. The optical permittivity is from r²SCAN in VASP.", "check_against_measurements": {"summary": "Barriers for holes were compared with 18 photoemission values from three groups, mostly of simple oxides on GaN. A change of insulator within one group's values was 0.63 eV off, against 1.03 eV for predicting no change, but among the metal oxides alone it was hardly better than predicting no change. Barriers for electrons failed the same check (1.6 eV off, no better than no change), and oxynitrides, the interface's own dipole and the other properties are unchecked.", "properties": {"barrier for holes": {"bar": "missed, with an error in a change of 0.63 eV, where 0.5 was allowed and predicting no change gives 1.03", "least_change_taken_as_resolved": "0.65 eV"}}, "failed": {"barrier for electrons": "an error in a change of 1.63 eV, against a bar of 0.50 and 1.60 for predicting no change"}}, "known_limit": "Against 12 measured cases on GaN and SiC, ten of this method's conduction edges were within about 0.8 eV, as often high as low. MgO's was about 3 eV too low, and that of an oxide of Al and Ti 1.5 eV too high. So a change in the barrier for electrons between insulators was no better than predicting none.", "caveats": ["By our own rule, a cell is partly crystallised if its cations' strongest Bragg peak is over half a perfect crystal's. Glassy ones have 0.15 to 0.4 of it, and some lie between.", "The hybrid's gaps of these glasses can miss those of real films by about 2 eV either way. Silica's is 9.9 eV against a measured 8.9 (Afanas'ev and Stesmans, 2000), and MgO's barriers on GaN are 2.3 eV for holes and 0.1 for electrons, against a measured 1.2 and 2.8 (Supardan and colleagues, 2019)."], "percent_of_stacks_with_a_gap": 90.0, "channel_gap_ev": 3.137, "values": {"electron_barrier_ev": 0.401, "hole_barrier_ev": 1.599, "insulator_gap_ev": 5.137, "density_g_cm3": 3.618, "optical_permittivity": 2.987}, "standard_errors_of_sampling": {"electron_barrier_ev": 0.2, "hole_barrier_ev": 0.246, "insulator_gap_ev": 0.191, "density_g_cm3": 0.059, "optical_permittivity": 0.044}, "partly_crystallised_but_counted_with_the_rest": {"stacks": "0 of 10", "cells_of_the_glass": "0 of 6"}, "definitions": "The barrier for holes is the channel's valence edge less the insulator's, and that for electrons is the insulator's conduction edge less the channel's. By our own rule, the glass's valence edge passes over one filled level for every 20 anions, which in oxides usually puts it 0.2 to 0.7 eV under the highest, and with nitrogen can put it further. Its conduction edge passes over up to as many empty levels that are spread over fewer than ten atoms.", "run_times": ["r²SCAN and HSE06 on the channel's crystal in our DFT code (8 atoms): 8 s on 16 vCPUs (Intel Xeon).", "melt, quench and vibrations of the glass with PET-MAD, 6 runs (122 atoms): 2,170 to 2,430 s each on 4 vCPUs (AMD EPYC).", "r²SCAN relaxation of the glass in our DFT code, 6 runs (122 atoms): 213 to 1,553 s each on 16 vCPUs (AMD EPYC, Intel Xeon).", "levels of the glass in our DFT code, once with HSE06 and twice with dielectric-dependent PBE0, 6 runs (122 atoms): 435 to 657 s each on 16 vCPUs (AMD EPYC, Intel Xeon).", "melt and quench of the insulator on the channel with PET-MAD, 10 runs (294 atoms): 755 to 1,764 s each on 16 vCPUs (AMD EPYC, Intel Xeon).", "r²SCAN relaxation of the stack in our DFT code, 10 runs (390 atoms): 219 to 410 s each on 16 vCPUs (AMD EPYC, Intel Xeon)."]}